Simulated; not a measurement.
{"formula": "LaAu3Al", "space_group": "P6_3/mmc", "property": "Bader charges", "method": {"name": "r²SCAN, with Bader's analysis of the density", "program": "our DFT code", "known_error": "In our tests on over 100 crystals, our DFT code's and VASP's mean charges of an element differed by 0.01 e in the median, and by about 0.3 e at most, in perchlorates, where our DFT code's match a calculation with all the electrons."}, "notes": ["A Bader charge is not an oxidation state: in a salt it's usually smaller, and in an alloy it also counts how the atoms share the space.", "Our own script averages the atoms' charges, and gives any maximum of the density on a bond between two like atoms of a non-metal or metalloid to those atoms.", "Electrons between the atoms, as in an electride, count as an atom's unless the density has a maximum there.", "The values leave out spin–orbit coupling."], "values": {"mean_charges_e": {"La": 1.74, "Au": -1.22, "Al": 1.93}, "mean_basin_volumes_Å3": {"La": 21.2, "Au": 26.5, "Al": 6.5}}, "structure": {"cell": {"a": 6.62, "c": 5.645}, "sites": [["La", "2c", "1/3", "2/3", 0.25], ["Au", "6h", 0.809, 0.618, 0.25], ["Al", "2a", 0, 0, 0]], "relaxed_in": "r²SCAN", "starting_structure": "a calculated one from the Alexandria database"}, "ground_state": {"method": "r²SCAN", "program": "our DFT code", "energy_above_hull_meV_per_atom": 62, "magnetic_order": "none"}, "run_times": {"this_property": ["Our DFT code, r²SCAN single point with Bader charges (10 atoms, 576 k-points): 28 s on 4 vCPUs (AMD EPYC)."]}}